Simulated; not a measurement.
{"material": "amorphous SiO₂/largely crystalline HfO₂ with an oxide layer of 75% Al and 25% V", "family": "dipole layers between amorphous silica and largely crystalline hafnia", "design": {"dopant": "V", "codopant": "Al", "share": 75}, "added_cations_1e14_per_cm2": {"Al": 5.44, "V": 1.81}, "method": "Learned potentials made this structure. NEP89 quenched the two films, and PET-MAD relaxed them, and then, with every mass set to 25 u, melted the middle of the stack at 5000 K, held it at 3200 K for 4.5 ps, cooled it to 1400 K in 9 ps and then to 100 K, and relaxed it. r²SCAN at 500 eV (PAW, Γ point, dipole correction) then relaxed it for up to 12 steps, towards 0.12 eV/Å. Atoms tagged 0 stayed where the potentials put them, and those tagged 2 moved as one body. The undoped stacks' and crystalline oxides' values were calculated beforehand in the DFT code, with the same PAW files. A threshold shift is the vacuum step of a blank, which is the same stack with a layer of HfO₂, less this stack's.", "check_against_measurements": "This method missed its check: for six elements, differences between mean shifts were 0.32 V off, where 0.25 was allowed and predicting no change gives 0.44. That supports a large change's direction, and not its size. The other quantities are unchecked. Measured with Al alone, in other stacks: +40 mV for each 10¹⁴/cm² (Suarez-Segovia et al., IEEE Electron Device Letters), and +0.12 V for 0.56 nm of its oxide (Zheng et al., IEEE Transactions on Electron Devices, 2022). No measured shift was compared for V.", "limits": "There is no silicon channel, gate metal or fixed charge, and the layer was put at the interface by hand. The potentials have no explicit long-range electrostatics. PET-MAD's energies favour large dipoles more than r²SCAN's do, so it probably exaggerates differences between layers. The slab's free faces can set its gap. The melt's height is fixed by an assumed volume for each oxide, which the added thickness mostly repeats.", "note": "This is one small glass. Its step scatters from glass to glass by 0.6 to 1.2 V, depending on the layer, so only the mean of many is a prediction. A state's shares are as the DFT code divides it among the atoms, and another division would give other shares.", "zero_of_the_shifts": "The blank only adds HfO₂ to HfO₂, which should shift nothing, yet its vacuum step lies 0.26 ± 0.05 V from that of the stack with no layer, for an unknown cause. So the zero of these shifts is unsure by about that much, and those from the blank were mostly more negative than the measured ones.", "threshold_shift_of_all_cells_V": {"mean": 0.284, "standard_error": 0.077, "cells": 127, "mean_from_the_stack_with_no_layer": 0.555}, "r2SCAN": {"vacuum_step_hafnia_less_silica_eV": -2.469, "slab_gap_eV": 2.198, "highest_filled_state_shares": {"Si": 0.03, "O": 0.95, "Hf": 0.0, "Al": 0.0, "V": 0.01}, "lowest_empty_state_shares": {"Si": 0.01, "O": 0.29, "Hf": 0.02, "Al": 0.0, "V": 0.68}, "threshold_shift_V": 0.377, "largest_force_left_eV_per_angstrom": 0.082, "dopants": {"Al": {"effective_coordination_number": 4.39, "oxygen_bond_angstrom": 1.814, "share_of_its_oxygens_on_Si": 0.2, "share_of_its_oxygens_on_Hf": 0.65}, "V": {"effective_coordination_number": 3.81, "oxygen_bond_angstrom": 1.706, "share_of_its_oxygens_on_Si": 0.38, "share_of_its_oxygens_on_Hf": 0.38}}, "Si_O_Si_bridges": 43, "oxygens_on_one_Si": 11, "O_O_bonds": 0}, "structure_from_the_learned_potentials": {"cell_angstrom": [10.5, 10.5, 29.0], "elements": "Si O Si Si Si O O O O Si O O Si O O O O O Si O O Si O O Si Si O Si O Si O O O O Si O O Si O Si O O O Si Si O Si Si Si O Si O O O Si O O O O O O O O Si O O O O O Si O O O Hf Hf Hf Hf Hf Hf O Hf O Hf O O O O O Hf Hf O O O O Hf O O O Hf O O O O O Hf O O O O Hf Hf Hf Hf O O O O O O O O Hf O Hf O O O Hf O O O O Hf O O O O Hf O Hf O O Hf O O O O O O O Al O Al O O Al O V Al O Al O Al O V O", "tags": "1111011000111011111000110010011000100100011110010011110001100100001101111212212111112121222112222111121212112122121122111121122111221122222212221111111111111111111111", "positions_angstrom": [[9.118, 1.08, 14.674], [7.917, 10.145, 11.89], [7.434, 8.627, 11.581], [2.122, 7.028, 9.619], [8.864, 7.868, 6.513], [9.255, 1.409, 13.072], [1.216, 5.682, 9.931], [5.533, 2.681, 6.85], [7.373, 4.471, 6.21], [2.384, 2.802, 9.066], [1.358, 6.446, 13.377], [9.414, 4.27, 10.432], [4.796, 4.938, 11.938], [10.433, 10.126, 8.741], [3.853, 9.854, 10.673], [8.953, 1.196, 10.062], [8.84, 8.051, 10.696], [3.37, 1.79, 9.84], [7.862, 7.485, 9.531], [9.747, 3.645, 5.562], [7.304, 3.575, 8.654], [9.928, 2.061, 5.942], [5.572, 6.131, 12.706], [3.264, 8.19, 13.263], [4.35, 5.27, 8.97], [6.373, 3.944, 7.361], [1.939, 7.819, 11.047], [0.784, 9.171, 7.729], [3.167, 4.187, 8.851], [1.899, 4.896, 13.147], [0.773, 4.228, 12.211], [6.188, 0.344, 5.832], [8.029, 0.079, 7.677], [1.421, 7.861, 8.415], [0.514, 4.375, 10.616], [2.064, 2.247, 7.603], [4.922, 0.519, 8.184], [6.734, 3.07, 12.999], [10.311, 8.581, 6.592], [8.949, 4.845, 6.343], [3.718, 6.763, 9.05], [0.697, 8.724, 13.504], [8.205, 10.254, 14.957], [8.461, 4.593, 9.183], [4.454, 0.597, 9.736], [1.906, 10.106, 7.046], [2.13, 1.106, 6.469], [8.432, 1.146, 11.631], [5.07, 1.144, 6.684], [5.334, 5.141, 7.702], [4.994, 10.187, 11.866], [5.856, 8.87, 12.401], [5.724, 0.724, 10.768], [7.642, 5.896, 9.607], [7.746, 10.481, 6.071], [3.649, 1.097, 5.886], [9.071, 6.394, 5.838], [5.109, 4.964, 10.365], [5.256, 3.545, 12.576], [9.815, 1.931, 7.571], [0.899, 1.515, 5.471], [4.587, 0.464, 13.187], [9.45, 4.824, 7.9], [9.256, 0.728, 8.51], [8.181, 7.773, 7.998], [7.981, 8.925, 5.632], [3.207, 5.097, 12.204], [7.455, 2.44, 11.714], [8.751, 1.072, 5.354], [1.803, 7.896, 12.649], [6.57, 8.242, 10.173], [1.068, 3.032, 9.92], [5.35, 0.056, 19.507], [7.094, 9.209, 23.217], [4.893, 7.472, 13.987], [8.844, 6.625, 22.118], [5.341, 1.373, 22.115], [2.084, 7.673, 18.098], [5.342, 6.622, 22.119], [4.233, 6.051, 15.353], [9.133, 7.478, 18.351], [3.816, 6.452, 17.892], [8.967, 2.09, 18.113], [9.85, 0.366, 17.76], [1.84, 0.004, 23.586], [8.825, 6.345, 20.066], [0.097, 5.216, 21.639], [0.364, 8.435, 18.902], [0.093, 9.212, 23.218], [1.842, 6.623, 22.122], [0.089, 10.465, 21.633], [1.983, 3.755, 19.808], [8.659, 3.857, 19.342], [3.59, 10.46, 21.631], [0.093, 3.959, 23.22], [7.093, 2.486, 21.827], [1.84, 2.81, 23.643], [5.404, 4.555, 18.839], [7.33, 8.823, 15.916], [5.738, 7.041, 20.028], [9.182, 7.989, 16.33], [8.844, 8.06, 23.645], [8.983, 1.245, 20.007], [5.342, 0.002, 23.588], [6.597, 8.929, 19.822], [0.093, 7.742, 21.827], [10.476, 6.007, 18.08], [7.382, 6.188, 17.844], [8.84, 0.002, 23.592], [5.616, 5.652, 16.897], [8.844, 1.374, 22.117], [3.593, 9.209, 23.216], [0.086, 4.674, 19.49], [1.842, 8.063, 23.646], [2.85, 4.104, 17.452], [2.156, 4.266, 14.581], [7.094, 10.459, 21.632], [3.592, 7.735, 21.83], [6.107, 3.995, 16.168], [1.709, 0.85, 19.955], [5.339, 1.071, 16.299], [7.171, 5.155, 19.561], [0.092, 2.493, 21.825], [3.458, 5.052, 19.342], [6.912, 2.05, 17.9], [7.093, 7.736, 21.828], [8.839, 5.251, 23.589], [0.332, 7.57, 15.125], [0.276, 3.053, 18.215], [3.787, 1.778, 18.781], [5.342, 2.81, 23.642], [3.588, 5.208, 21.636], [10.381, 10.279, 19.556], [8.586, 2.129, 15.888], [7.09, 5.21, 21.634], [3.591, 2.486, 21.828], [5.34, 5.251, 23.592], [3.591, 3.958, 23.219], [8.844, 2.81, 23.645], [1.84, 1.375, 22.114], [1.999, 6.432, 19.863], [5.343, 8.061, 23.642], [7.092, 3.957, 23.217], [1.842, 5.252, 23.598], [2.904, 0.094, 15.125], [8.582, 8.98, 19.75], [1.868, 1.228, 17.205], [0.184, 0.783, 15.042], [9.366, 6.138, 14.516], [5.418, 9.09, 15.164], [6.708, 2.347, 15.993], [7.848, 7.498, 12.855], [2.103, 2.599, 18.352], [6.778, 6.829, 15.208], [7.581, 4.477, 13.408], [4.644, 0.214, 14.893], [3.073, 9.183, 18.776], [1.483, 0.172, 15.997], [2.727, 5.149, 15.984], [6.654, 2.087, 14.24], [5.345, 1.27, 18.104], [1.249, 8.971, 16.45], [3.388, 0.163, 19.65], [6.904, 8.864, 17.821], [7.846, 6.121, 13.86], [1.684, 6.567, 16.188]]}, "structure_after_r2SCAN": {"cell_angstrom": [10.5, 10.5, 29.0], "elements": "Si O Si Si Si O O O O Si O O Si O O O O O Si O O Si O O Si Si O Si O Si O O O O Si O O Si O Si O O O Si Si O Si Si Si O Si O O O Si O O O O O O O O Si O O O O O Si O O O Hf Hf Hf Hf Hf Hf O Hf O Hf O O O O O Hf Hf O O O O Hf O O O Hf O O O O O Hf O O O O Hf Hf Hf Hf O O O O O O O O Hf O Hf O O O Hf O O O O Hf O O O O Hf O Hf O O Hf O O O O O O O Al O Al O O Al O V Al O Al O Al O V O", "tags": "1111011000111011111000110010011000100100011110010011110001100100001101111212212111112121222112222111121212112122121122111121122111221122222212221111111111111111111111", "positions_angstrom": [[9.354, 1.356, 14.517], [8.064, 10.28, 11.844], [7.589, 8.762, 11.514], [2.145, 7.043, 9.592], [8.864, 7.868, 6.513], [9.416, 1.642, 12.91], [1.228, 5.723, 9.937], [5.533, 2.681, 6.85], [7.373, 4.471, 6.21], [2.384, 2.802, 9.066], [1.475, 6.616, 13.278], [9.44, 4.294, 10.432], [4.886, 5.091, 11.898], [10.433, 10.126, 8.741], [3.959, 9.949, 10.736], [9.002, 1.309, 10.003], [8.943, 8.13, 10.619], [3.382, 1.81, 9.847], [7.909, 7.5, 9.53], [9.747, 3.645, 5.562], [7.304, 3.575, 8.654], [9.928, 2.061, 5.942], [5.678, 6.326, 12.57], [3.403, 8.337, 13.179], [4.35, 5.27, 8.97], [6.373, 3.944, 7.361], [2.035, 7.92, 10.965], [0.784, 9.171, 7.729], [3.167, 4.187, 8.851], [1.992, 5.053, 13.067], [0.84, 4.338, 12.205], [6.188, 0.344, 5.832], [8.029, 0.079, 7.677], [1.421, 7.861, 8.415], [0.537, 4.411, 10.612], [2.064, 2.247, 7.603], [4.922, 0.519, 8.184], [6.871, 3.268, 12.906], [10.311, 8.581, 6.592], [8.949, 4.845, 6.343], [3.718, 6.763, 9.05], [0.855, 8.922, 13.388], [8.437, 10.547, 14.85], [8.467, 4.596, 9.186], [4.496, 0.656, 9.726], [1.906, 10.106, 7.046], [2.13, 1.106, 6.469], [8.512, 1.301, 11.555], [5.07, 1.144, 6.684], [5.334, 5.141, 7.702], [5.164, 10.346, 11.823], [6.024, 9.04, 12.374], [5.839, 0.823, 10.655], [7.681, 5.916, 9.649], [7.746, 10.481, 6.071], [3.649, 1.097, 5.886], [9.071, 6.394, 5.838], [5.168, 4.981, 10.328], [5.365, 3.744, 12.623], [9.815, 1.931, 7.571], [0.899, 1.515, 5.471], [4.86, 0.706, 13.112], [9.45, 4.824, 7.9], [9.256, 0.728, 8.51], [8.181, 7.773, 7.998], [7.981, 8.925, 5.632], [3.292, 5.247, 12.12], [7.495, 2.569, 11.609], [8.751, 1.072, 5.354], [1.944, 8.06, 12.549], [6.655, 8.309, 10.179], [1.087, 3.054, 9.945], [5.661, 0.39, 19.34], [7.426, 9.547, 22.983], [5.075, 7.694, 13.857], [9.176, 6.963, 21.884], [5.674, 1.712, 21.882], [2.418, 7.99, 17.881], [5.674, 6.961, 21.886], [4.465, 6.225, 15.194], [9.436, 7.784, 18.14], [4.134, 6.768, 17.73], [9.299, 2.404, 17.898], [10.191, 0.672, 17.54], [2.173, 0.342, 23.353], [9.161, 6.643, 19.844], [0.429, 5.555, 21.405], [0.676, 8.72, 18.679], [0.425, 9.55, 22.984], [2.174, 6.962, 21.889], [0.421, 10.804, 21.4], [2.273, 4.063, 19.631], [8.97, 4.167, 19.113], [3.923, 10.799, 21.398], [0.425, 4.298, 22.986], [7.426, 2.825, 21.594], [2.172, 3.148, 23.41], [5.704, 4.846, 18.697], [7.555, 9.081, 15.735], [6.07, 7.39, 19.812], [9.413, 8.265, 16.128], [9.176, 8.399, 23.411], [9.318, 1.553, 19.782], [5.674, 0.34, 23.355], [6.93, 9.273, 19.625], [0.426, 8.08, 21.594], [10.731, 6.291, 17.816], [7.664, 6.506, 17.643], [9.173, 0.341, 23.359], [5.885, 5.92, 16.708], [9.176, 1.712, 21.884], [3.925, 9.548, 22.982], [0.391, 5.003, 19.263], [2.174, 8.402, 23.413], [3.16, 4.395, 17.293], [2.291, 4.461, 14.508], [7.427, 10.798, 21.398], [3.924, 8.074, 21.597], [6.435, 4.267, 16.02], [2.025, 1.188, 19.727], [5.594, 1.348, 16.182], [7.488, 5.463, 19.335], [0.424, 2.832, 21.591], [3.754, 5.347, 19.149], [7.226, 2.333, 17.736], [7.426, 8.074, 21.595], [9.172, 5.59, 23.356], [0.558, 7.778, 15.002], [0.593, 3.373, 18.0], [4.095, 2.112, 18.61], [5.675, 3.148, 23.408], [3.921, 5.547, 21.402], [10.699, 10.568, 19.328], [8.876, 2.437, 15.714], [7.422, 5.548, 21.4], [3.924, 2.825, 21.595], [5.673, 5.589, 23.358], [3.923, 4.296, 22.986], [9.176, 3.149, 23.412], [2.172, 1.714, 21.88], [2.278, 6.738, 19.636], [5.675, 8.399, 23.409], [7.425, 4.296, 22.984], [2.174, 5.591, 23.365], [3.134, 0.365, 14.951], [8.916, 9.288, 19.562], [2.165, 1.519, 17.02], [0.44, 1.077, 14.835], [9.555, 6.294, 14.45], [5.608, 9.315, 15.082], [6.993, 2.609, 15.867], [8.024, 7.678, 12.804], [2.402, 2.886, 18.183], [6.969, 7.056, 15.091], [7.762, 4.667, 13.241], [4.89, 0.461, 14.81], [3.378, 9.525, 18.547], [1.72, 0.463, 15.824], [2.965, 5.386, 15.819], [6.9, 2.29, 14.148], [5.648, 1.595, 17.954], [1.503, 9.253, 16.251], [3.702, 0.489, 19.437], [7.228, 9.21, 17.639], [8.047, 6.283, 13.78], [1.992, 6.849, 16.029]]}, "run_times": ["melt and quench of 2 cells with the learned potential PET-MAD, 64 runs (166 atoms): 2,394 to 5,449 s each on 4 vCPUs (AMD EPYC, Intel Xeon).", "r²SCAN relaxation, 128 runs (166 atoms): 111 to 646 s each on 16 vCPUs (AMD EPYC, Intel Xeon).", "HSE06 single point, 4 runs (166 atoms): 408 to 1,117 s each on 16 vCPUs (AMD EPYC, Intel Xeon)."]}